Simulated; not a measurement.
{"formula": "Zr3AlB4", "space_group": "Pmmm", "property": "optical response and colour of a metal", "method": {"name": "r²SCAN", "program": "dft", "known_error": "In our tests on 21 metals, its reflectance near 633 nm missed the measured one by 4 percentage points in the median, but by 19 to 28 in copper, TiN and AuAl₂, and in an earlier test by 38 in VN."}, "notes": ["The spectrum is that of independent particles, without local fields or spin–orbit coupling. The free electrons' damping isn't calculated, but taken as 0.1 eV. The transitions between bands are smeared by 0.1 eV, and their lifetimes, which would smooth peaks and dips, are left out.", "A reflectance is a flat surface's at normal incidence, and the colour is that of its mirror reflection in daylight. They and ε are means over polarisations. The film is free-standing and has that mean ε, and the sunlight is AM1.5G. The sphere is far smaller than the wavelength, and a value for a range is a mean over photon energy.", "The lowest plasmon is taken as the first energy at which ε₁ rises through zero with an ε₂ under 2, or under 5 if that zero is sharp. The strongest peak of energy loss can lie far higher. Over 8 eV ε₁ often grazes zero, so the plasmon can be many eV wide, and another zero could have counted. Its energy hasn't been tested against measurement."], "values": {"unscreened_plasma_energy_of_free_electrons_eV": 3.58, "least_unscreened_plasma_energy_over_polarisations_eV": 3.11, "polarisation_of_plasmon_and_onset": "along b", "lowest_plasmon_eV": 19.32, "interband_onset_eV": null, "reflectance_percent": {"450 nm": 49, "550 nm": 49, "633 nm": 49, "650 nm": 49}, "permittivity_at_633_nm": {"ε1": 6.8, "ε2": 20}, "interband_ε2": {"0.5 eV": 34, "0.75 eV": 33, "1 eV": 35, "1.25 eV": 27, "1.5 eV": 23, "2 eV": 20, "3 eV": 15, "5 eV": 10}, "colour_CIELAB": {"L*": 76, "a*": -1, "b*": 0, "C*": 1}, "sunlight_absorbed_by_an_opaque_piece_percent": 47, "daylight_through_a_10_nm_film_percent": 22, "width_of_hyperbolic_range_eV": 0.0, "absorption_of_a_small_sphere_in_water_um2_per_um3": {"400 to 700 nm": 12, "700 to 1350 nm": 5.3}, "mean_interband_ε2_from_800_to_2500_nm": 30}, "structure": {"cell": {"a": 3.18, "b": 3.585, "c": 8.684}, "sites": [["Zr", "1a", 0, 0, 0], ["Zr", "2s", 0.5, 0, 0.3096], ["Al", "1g", 0, 0.5, 0.5], ["B", "2r", 0, 0.5, 0.2112], ["B", "2t", 0.5, 0.5, 0.1087]], "relaxed_in": "r²SCAN", "starting_structure": "a calculated one from the Open Quantum Materials Database"}, "ground_state": {"method": "r²SCAN", "program": "dft", "energy_above_hull_meV_per_atom": 73, "magnetic_order": "none"}, "notes_on_the_results": {"notes": ["The free electrons' plasma energy is 3.58 eV (3.7 along a, 3.9 along b and 3.1 along c). The plasmon is given for light polarised along b, where the crystal conducts best. That polarisation's ε₁ first rises through zero at 1.12 eV, but with an ε₂ of 25 that is too damped to count as a plasmon. The lowest zero that is sharp, or has little loss, is the plasmon at 19.32 eV.", "For light polarised along b, the ε₂ of the transitions between bands is already over 1 at 0.3 eV, the lowest energy that is looked at, so no onset is given. A clear window, in which it stays under 1 just above the plasmon, is looked for only where the plasmon lies under 5 eV.", "At 633 nm, depending on the polarisation, it reflects 49% along a, 45% along b and 53% along c, a contrast of 8 points.", "The absorption of a small sphere of it in water has no strong, clear peak between 0.5 and 5 eV, but rises to 46 μm² per μm³ by 5 eV. The sphere's plasmon needs ε₁ near −3.5 and a small ε₂.", "From 3.50 eV to 6.13 eV, ε₁ is negative for one polarisation and positive for another, and that is the widest of several such stretches. But to count as hyperbolic it has to be larger in size than ε₂ in both, and no such range is 0.05 eV wide. Within that stretch it comes nearest at 5.48 eV, where ε is 1.2 + 8.1i along a, −2.3 + 11i along b and 1.8 + 8.6i along c."]}, "run_times": {"this_property": ["r²SCAN single point with independent-particle optics (8 atoms, 616 k-points, 308-point k-mesh for the optics, 75 bands, k·p interpolation between the k-points): 37 s on 4 vCPUs (AMD EPYC)."]}}